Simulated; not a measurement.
{"step": "BF2* → BF* + F*", "face": "W(110)", "about": "Part of a network of reactions for the thermal atomic layer deposition of W on itself. The slab was cut from the crystal at rev-vdW-DF2's lattice (a = 3.172 Å), and is 6.7 Å thick, with its lowest 50% of atoms held. In rev-vdW-DF2's tests of this slab with Cl, CO and an adatom, a finer k-mesh than the energies' moved an energy of adsorption by up to 0.04 eV (2.1%), a wider cell (where the site was the same) by 0.010 eV (0.5%), and more held layers by 0.02 eV (0.8%), where the percentages are of those energies' mean size.", "method": "Plane-wave PAW DFT in our DFT code. rev-vdW-DF2 made the structures and vibrations, from starts that learned potentials proposed, and r²SCAN+rVV10, optB88-vdW and RPBE are single points on those structures. optB88-vdW is close kin to rev-vdW-DF2, so their agreement shows little, and RPBE has no dispersion, so it binds large fragments too weakly. A star marks what is adsorbed. Each fragment is alone in its cell on a clean face, where a film that grows is crowded and rough. Energies are electronic, with no zero-point energy unless they say so. The slab is W64, with its lowest 32 atoms held, in a cell of 1.14 nm² by 22.5 Å, with a dipole correction. Its k-mesh is 3×3 for structures and 3×3 for energies, which are extrapolated from a Gaussian smearing of 0.2 eV. Each energy had a search for lower electronic states. rev-vdW-DF2's also tested for a magnet, and the other methods have spin only where it found one. Wavenumbers are with the slab held still, so by the reduced mass the stretch of a bond to one of its atoms is too low, by up to about half where that atom is much the lighter. Reactants and products are each at their lowest found, and apart, from runs that aren't among those timed here. Atoms count as bonded within 1.22 times the sum of their covalent radii plus 0.1 Å, and hollows of different stacking aren't told apart.", "search": "The learned potential PET-MAD began 18 scans and 40 guesses with the bonds half made, and refined the lowest, which it also tried at 24 other places. Another learned potential climbed from 32 copies of the lowest tops. DFT tried 3 of the lowest paths, and a lower one may exist. Moves between sites and conformers are taken to be faster than the step. One calculator jumped between all these structures, which is the likely cause of any warning on its trajectory's energy.", "known_errors": ["Against 15 barriers of small molecules on Ru, Rh, Ir and NiAl, derived from measurements (three are those of functionals that match molecular beams, one of them RPBE), the mean absolute error was 0.41 eV (46% of the mean size) in rev-vdW-DF2, 0.50 (55%) in r²SCAN+rVV10, 0.35 (39%) in optB88-vdW and 0.16 (18%) in RPBE. On average rev-vdW-DF2 put the 7 from the gas 0.56 eV (77%) too low, the 5 splittings on the surface 0.29 eV (31%) too low and the 3 recombinations 0.28 eV (22%) too high. In rev-vdW-DF2, 29 differences between them of over 0.2 eV (0.87 on average) were 58% off, and 86% had the right sign. So rev-vdW-DF2 missed our pass mark (0.2 eV and 25%, with differences under 50% off and 85% right in sign). RPBE met it. Trends between faces are barely tested. No measured case had a halogen, a precursor or a large ligand, or was on Mo or a silicide.", "A random 162 steps were searched again on PET-MAD alone, about three times as hard and from another seed. In rev-vdW-DF2 its top was over 0.1 eV lower (about 14% of a typical barrier) in 24, and that much higher in 11. Only 10 of the lower ones were converged saddles that lead to the products, and those were at most 0.5 eV lower.", "As a test of the program alone, VASP made r²SCAN+rVV10 single points on the same structures for 1099 steps of smaller fragments without spin. Its barriers differed from our DFT code's by a mean 0.004 eV (0.6% of their mean size), and by at most 0.03."], "outcome": "The top is a saddle that was converged on DFT's forces, with a negative curvature along its mode. DFT relaxations from its two sides gave the structures before and after it. Those could stop at 0.05 eV/Å, so either may be a shelf and no true minimum.", "top_above_the_reactants_eV": {"rev-vdW-DF2": 0.29, "r²SCAN+rVV10": 0.28, "optB88-vdW": 0.32, "RPBE": 0.39, "range": "0.11 eV, 34% of their mean size (0.04 eV without RPBE)"}, "reaction_energy_eV": {"rev-vdW-DF2": -0.57, "r²SCAN+rVV10": -0.65, "optB88-vdW": -0.53, "RPBE": -0.53, "range": "0.12 eV, 21% of their mean size (0.12 eV without RPBE)", "signs": "agree"}, "rates": {"about": "By transition-state theory, at kT/h over the highest in free energy of the top and the two sides, with no tunnelling, diffusion or count of equivalent paths. Where two fragments meet, a constant is per site, and is to be multiplied by both coverages. The adsorbate's atoms vibrate harmonically on a rigid slab, with imaginary modes and those under 50 cm⁻¹ raised to that, which understates the entropy of what is loosely bound.", "°C": [200, 300, 400], "forward": {"rev-vdW-DF2_zero_point_change_to_the_top_eV": -0.05, "rev-vdW-DF2_prefactor_over_the_top_at_300_°C_per_s": "2.4e+12", "log10_rate_constant_per_s": {"rev-vdW-DF2": [9.7, 10.2, 10.6], "r²SCAN+rVV10": [9.9, 10.4, 10.7], "optB88-vdW": [9.5, 10.0, 10.4], "RPBE": [8.7, 9.4, 9.9], "range": [1.2, 1.0, 0.8], "range_without_RPBE": [0.4, 0.4, 0.3]}}, "backward": {"rev-vdW-DF2_zero_point_change_to_the_top_eV": -0.01, "rev-vdW-DF2_prefactor_over_the_top_at_300_°C_per_s": "4.1e+12", "log10_rate_constant_per_s": {"rev-vdW-DF2": [3.5, 5.1, 6.3], "r²SCAN+rVV10": [2.9, 4.6, 5.8], "optB88-vdW": [3.7, 5.2, 6.3], "RPBE": [3.0, 4.7, 5.9], "range": [0.8, 0.6, 0.5], "range_without_RPBE": [0.8, 0.6, 0.5]}}}, "in_rev-vdW-DF2": {"apart": {"BF2*": "B to 2 W; F to 1 W", "BF*": "B to 4 W", "F*": "F to 2 W"}, "along_the_path": {"before": {"eV_against_the_top_on_the_structures_mesh": -0.3, "parting_B2–F3_Å": 1.41, "bonded": "B to 2 W; F to 1 W"}, "top": {"eV_against_the_top_on_the_structures_mesh": 0.0, "parting_B2–F3_Å": 1.83, "bonded": "B to 3 W; F to 2 W"}, "after": {"eV_against_the_top_on_the_structures_mesh": -0.75, "parting_B2–F3_Å": 3.03, "bonded": "B to 4 W; F to 2 W"}}, "at_the_top": {"bonds_to_the_slab_Å": {"B2–W(s)": [2.24, 2.46, 2.59], "F3–W(s)": [2.22, 2.31]}, "own_bonds_Å": {"F1–B2": 1.32, "B2–F3": 1.83}, "bader_charge_e": -0.87, "bader_charges_e": {"F1": -0.84, "B2": 0.7, "F3": -0.74}, "work_function_eV": {"clean": 5.02, "with_it": 5.24}, "d_band_centre_of_the_bonded_atoms_when_clean_eV": 0.0, "largest_move_of_a_slab_atom_Å": 0.08, "wavenumbers_cm-1": "257i 105 122 147 224 247 322 451 1230", "structure_Å": "F1 0.00 0.00 2.99; B2 0.30 -0.20 1.72; F3 2.12 -0.12 1.83; W(s) 1.74 1.14 0.05; W(s) -0.11 -1.57 0.00; W(s) -0.95 1.09 0.04; W(s) 2.69 -1.50 0.06"}}, "run_times": ["a search for a fragment's poses with the learned potential PET-MAD (67 atoms): 255 s on 16 vCPUs (AMD EPYC).", "a search for a step's saddles with the learned potential PET-MAD (67 atoms): 417 s on 16 vCPUs (AMD EPYC).", "rev-vdW-DF2 search for a saddle and its ends in our DFT code, with the learned potential PET-MAD choosing the steps (67 atoms): 1,271 s on 16 vCPUs (AMD EPYC).", "rev-vdW-DF2 relaxation of a slab in our DFT code (64 atoms): 78 s on 16 vCPUs (Intel Xeon).", "rev-vdW-DF2 single point on a slab in our DFT code, with a search for lower electronic states, 3 runs (64 to 67 atoms): 35 to 810 s each on 16 vCPUs (AMD EPYC, Intel Xeon).", "r²SCAN+rVV10 single point on a slab in our DFT code, with a search for lower electronic states, 2 runs (64 to 67 atoms): 120 to 196 s each on 16 vCPUs (AMD EPYC, Intel Xeon).", "optB88-vdW single point on a slab in our DFT code, with a search for lower electronic states, 2 runs (64 to 67 atoms): 51 to 75 s each on 16 vCPUs (AMD EPYC).", "RPBE single point on a slab in our DFT code, with a search for lower electronic states, 2 runs (64 to 67 atoms): 36 to 96 s each on 16 vCPUs (AMD EPYC, Intel Xeon).", "searches for saddles and their ends with a learned potential, and not DFT (67 atoms): 11 s on one shared H100.", "rev-vdW-DF2 force constants of an adsorbate by finite differences in our DFT code (67 atoms): 453 s on 16 vCPUs (AMD EPYC)."]}